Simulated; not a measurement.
{"formula": "Sr2MgRhO6", "space_group": "I4/m", "property": "electric field gradients and quadrupole couplings", "method": {"name": "r²SCAN", "program": "dft", "known_error": "In our tests on 74 crystals, none a known magnet or with a U, 83 quadrupole couplings lay typically 10% from the measured ones, but small ones can be far off, and in four salts with nearly degenerate d orbitals Fe's Mössbauer splittings were mostly 1.6 to 3 times too large."}, "notes": ["The gradients are for atoms at rest. Vzz is the tensor's principal value of largest size. A coupling is the size of eQVzz/h, for the isotope's tabulated quadrupole moment Q (Stone, IAEA, INDC(NDS)-0833, 2021). A site's number counts its element's sites in the structure's order.", "The gradients are those of the magnetic state, whose order, uneven filling of the orbitals or slight distortion can give a site a gradient or an asymmetry that the structure's symmetry forbids. Where it makes a site's atoms differ, the largest is given. An NQR line leaves out the hyperfine field of that order, which would split it.", "The remaining notes are on the crystal's structure and ground state.", "r²SCAN can choose the wrong magnetic order, or give one to a crystal that really has none."], "caution": "The crystal's structure or ground state is in some doubt; see the notes after the results.", "structure": {"cell": {"a": 5.534, "c": 7.922}, "sites": [["Sr", "4d", 0, 0.5, 0.25], ["Mg", "2a", 0, 0, 0], ["Rh", "2b", 0, 0, 0.5], ["O", "4e", 0, 0, 0.2576], ["O", "8h", 0.2241, 0.2914, 0]], "relaxed_in": "r²SCAN", "starting_structure": "a calculated one from the Alexandria database"}, "values": {"sites": {"Sr": {"Vzz_1e21_V_per_m2": -2.74, "asymmetry": 0.0, "isotope": "87Sr", "quadrupole_coupling_size_MHz": 20.2, "highest_NQR_line_MHz": 3.37}, "Mg": {"Vzz_1e21_V_per_m2": 0.155, "asymmetry": 0.0, "Vzz_axis": "along c (towards a neighbouring O)", "isotope": "25Mg", "quadrupole_coupling_size_MHz": 0.747, "highest_NQR_line_MHz": 0.224}, "Rh": {"Vzz_1e21_V_per_m2": 1.03, "asymmetry": 0.0}, "O1": {"Vzz_1e21_V_per_m2": 7.74, "asymmetry": 0.0, "isotope": "17O", "quadrupole_coupling_size_MHz": 4.79, "highest_NQR_line_MHz": 1.44}, "O2": {"Vzz_1e21_V_per_m2": 7.72, "asymmetry": 0.07, "isotope": "17O", "quadrupole_coupling_size_MHz": 4.78, "highest_NQR_line_MHz": 1.43}}}, "ground_state": {"method": "r²SCAN", "program": "dft", "energy_above_hull_meV_per_atom": 0, "magnetic_order": "antiferromagnetic"}, "notes_on_the_results": {"notes": ["The remaining notes are on the crystal's structure and ground state.", "Without a U, the gap in r²SCAN of a compound with moments on an open d shell can be several times too narrow.", "The ground state leaves out spin–orbit coupling, which is strong on Rh, and can change or remove the moments, and with them the order and any gap."]}, "run_times": {"this_property": ["r²SCAN single point with electric field gradients (20 atoms, 150 k-points, spin-polarised): 20 s on 16 vCPUs (AMD EPYC)."]}}